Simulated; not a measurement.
{"formula": "ZrSb", "space_group": "Cmcm", "property": "magnetic ground state among collinear orders", "method": {"name": "r²SCAN", "program": "dft", "known_error": "On metals with no moment on V to Ni or in an f shell in our tests, it told rightly whether a magnet has a net moment or is an antiferromagnet in 4 of 7, gave moments to 7 of 18 that have no magnetic order, and made weak magnets' moments several times too large."}, "notes": ["The moments are spins alone, and a site's is that within a sphere whose radius is about 0.4 of its atom's shortest bond.", "A label such as Zr1 counts that element's sites, in the structure's order.", "The values with spin–orbit coupling rest on a further run, with no atom moved and the spins started along c. All the others leave it out."], "caution": "Some of these results are doubtful; see the notes after them.", "values": {"magnetic_order": "ferromagnetic", "kind_of_order_is_decided_in_this_method": false, "net_moment_μB_per_formula_unit": 0.12, "magnetisation_T": 0.029, "site_moments_μB": {"Zr1": 0.08, "Zr2": 0.07}, "spin_polarisation_at_fermi_level_percent": -28, "with_spin_orbit": {"net_spin_moment_μB_per_formula_unit": 0.18}, "without_it_on_the_same_k_points": {"net_spin_moment_μB_per_formula_unit": 0.18}, "list_of_orders": [{"order": "parallel spins", "energy_meV_per_magnetic_atom": 0}, {"order": "no moments", "energy_meV_per_magnetic_atom": 1.7}]}, "structure": {"cell": {"a": 3.857, "b": 10.485, "c": 14.113}, "sites": [["Zr", "4c", 0, 0.1233, 0.25], ["Zr", "8f", 0, 0.4285, 0.1077], ["Sb", "4c", 0, 0.8337, 0.25], ["Sb", "8f", 0, 0.1414, 0.0487]], "relaxed_in": "r²SCAN", "starting_structure": "a calculated one from the Materials Project"}, "ground_state": {"method": "r²SCAN", "program": "dft", "energy_above_hull_meV_per_atom": 0}, "notes_on_the_results": {"notes": ["By their coarse meshes of k-points, the list's energies can be several meV off.", "The polarisation is averaged over about 0.1 eV, and is negative since it favours the minority spin.", "The magnetic order is undecided, since the lowest states are too close to rank with confidence. The values are for one of them. DFT often gives a metal weak moments that the real one lacks, so this one's may not be real.", "This is the lowest state found from seven collinear starts. The list's distances and energies, per Zr, are from rougher runs with fewer k-points, on the structure relaxed from parallel spins. With the two compared states relaxed and with the full k-points, the best other state lies 0.3 meV per Zr higher."]}}